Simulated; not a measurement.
{"defect": "a dangling bond on C, backed by three Si", "passivant": "Cl", "place": "1.0 Å into the 4H-SiC from interface 2, the C face, (000-1), of 4H-SiC under SiO₂", "stack": "SiO₂ on the polar faces of 4H-SiC", "series": ["one dangling bond's passivants (at H185, a dangling bond on C, backed by three Si) in a stack of SiO₂ on the polar faces of 4H-SiC, by the passivant", "Cl on the dangling bonds in a stack of SiO₂ on the polar faces of 4H-SiC"], "model": "The clean cell has 282 atoms and is 11.1 × 11.1 Å in the plane. It repeats 15 Å of 4H-SiC and 11 Å of amorphous SiO₂, with no vacuum. In the plane the 4H-SiC has r²SCAN's lattice constant (a = 3.078 Å). The film is one small, fully bonded network of about 2.2 g/cm³, which stands in for the glass. Interface 1 has 11 Si–O bonds to the film, with one C adatom on three Si. Interface 2 has eight C–Si and three C–O bonds to the film. The cell is one of 48 networks that were annealed by switching bonds under a model of springs, with eight H atoms on chosen sorts of site. The learned potential PET-MAD relaxed the lowest, and r²SCAN chose among eight for a low energy, a clean gap, a small field in the channel and a usual density. The cell was aged until 47 anneals and pushes with PET-MAD proposed nothing that r²SCAN put 0.01 eV lower. r²SCAN then relaxed its atoms and its period. A real interface has many local structures, and this is only one.", "method": "Plane-wave PAW DFT in our DFT code, with waves that fade out about a cutoff of 510 eV and end at 561, the one k-point (¼, ¼, ¼) and 0.01 eV of Gaussian smearing. The meta-GGA r²SCAN and the screened hybrid HSE06 each relaxed all the atoms, at a fixed lattice. The learned potential PET-MAD, which knows no charge, relaxed 12 starts of the bare defect and 40 with the passivant, and proposed their forms. Rough neutral single points, and then the relaxed states' orbitals, suggested which charges could be stable with the Fermi level between about -1.6 and 4.7 eV on HSE06's scale below. No charge past ±4 was tried, nor past ±2 in a cell that differs from the clean one only by an O atom or an added H. r²SCAN relaxed the likeliest forms, and any that were built by rule, with the charge +1, 0 or −1 when bare and 0 with the passivant. In each charge that the passivated one held, it also relaxed any new form among the lowest two that another learned potential found from those forms and 32 or more distortions. For the passivated defect that search had two rounds, whose starts and forms are counted together, repeats included. The second had more and other distortions, and handed up to twice as many forms to r²SCAN. HSE06 relaxed the lowest of them, and further starts. Each charge's lowest state was then solved again with a free spin and a search for lower electronic states. A charge counts only if it stays at the defect, and its periodic images are removed by this study's own solution of Komsa and Pasquarello's model for layered dielectrics. The single points are only of the charges that HSE06 holds. So small a cell can't show a shallow level. A layer's band edges are calculated apart, in the same functional on a k-mesh, and lined up by the potential at its inner atoms. They are the bulk material's, and lack a thin layer's confinement, though a monolayer's are those of the lone sheet. A crystal's have r²SCAN's shift from spin–orbit coupling, which nothing else has, and a glass's lie in the tails of its bands. No energy has vibrations or temperature.", "known_errors": "Against 10 measured activation energies of H₂'s reaction with dangling bonds and of the H's loss, with zero-point terms, HSE06 was 0.35 eV off on average (16% of their size). That missed our marks, but beat predicting no change between like cases. The others' mean misses were: HISS 0.36 eV (17%), r²SCAN 0.39 eV (18%). At the Si and Ge of a channel, its barriers counted from H₂ in the gas were on average 0.33 eV too low (21%), and its energies to free an H atom 0.48 eV too high (18%). Some of the measured barriers count from H₂ dissolved in the oxide, which could move that first error by 0.1 eV (6%) either way. Those are all in Si, SiGe, SiC or SiO₂, and no other material's, passivant's or step's energy was checked. r²SCAN's anharmonic X–H stretches were on average 2.6% from 12 measured ones, some of them on free surfaces. That failed our check, as it did no better between like cases than predicting no change. Against 10 measured levels of dangling bonds at Si and SiC under SiO₂, HSE06 was 0.58 eV off on average (28% of the gap). That failed our check, as it did no better between like cases than predicting no change. On Si its +1/0 levels were on average 0.31 eV too low (28%), and its 0/−1 levels 0.13 eV too high (12%). On SiC those of a C adatom over a second-layer C, which may not be the measured centre, were 2.01 eV too high (62%). On the hollow site, which was tried afterwards, its +1/0 level was 0.43 eV too low (13%), and its 0/−1 level 0.92 eV too high (28%). Against 46 measured levels of main-group defects in bulk crystals, placed in the middle of such stacks' channels, HSE06 gave a value for 43, and was 0.13 eV off on average (7% of the gap). That missed our marks, but beat predicting no change between like cases. Against 24 measured levels of transition metals placed likewise, HSE06 was 0.18 eV off on average (13% of the gap). That passed our check. Against 9 measured levels in insulators, which are less surely assigned, HSE06 gave a value for 7, and was 0.54 eV off on average (8% of the insulator's calculated gap), mostly too low. That missed our marks, but beat predicting no change between like cases. Against 36 measured valence offsets at insulators, HSE06 was 0.73 eV off on average (36% of their size), mostly too low. That missed our marks, but beat predicting no change between like cases. HSE06's isotropic hyperfine couplings were a median of 22% from 9 measured ones. That missed our marks, but beat predicting no change between like cases. This stack's HSE06 barrier for holes from 4H-SiC into amorphous SiO₂, at its (0001) face, is 0.64 eV (23%) under the median of 4 laboratories' measurements, which span 1.1 eV. This stack's HSE06 barrier for electrons from the valence edge of 4H-SiC into amorphous SiO₂, at its (0001) face, is 0.72 eV (12%) under one laboratory's measurement. A 4×4 k-mesh moved r²SCAN's formation energies of seven defects by up to 0.03 eV (about 1%) in a stack on Si that is 12 Å wide, and a Si vacancy's by 0.18 eV (about 5%) in one of 11 Å. The search for forms had one round unless the method says two, and it can miss a lower one, above all in a glass. After one round, a harder search put some charge over 0.1 eV lower in r²SCAN in 18 of 70 random defects, by 0.55 eV on average (19% of those formation energies) and up to 1.3. After two, a third round did so in 8 of 50 others, by 0.47 eV on average (23% of those formation energies) and up to 1.0. A state with fewer than two unpaired electrons had our DFT code's light search for lower electronic states, and its standard one lowered none of 180 such states. In 139 defects, VASP's r²SCAN levels on the same structures differed by 0.02 eV on average (0.8% of the first layer's HSE06 gap). In 73 cases drawn at random, a wider search from another seed found a passivated form over 0.1 eV lower in r²SCAN for 21, by up to 3.44 eV (74% of its binding energy). In 69 cases, VASP's r²SCAN binding energy on the same structures differed by 0.03 eV on average (0.5%).", "notes": ["The stack was built round an H atom at this site, so a larger passivant may have less room than one that was there as the insulator grew.", "In each charge the search preferred forms in which the passivant stays as a cap on that atom. One with other bonds can be lower.", "Bare: At a level outside the gap of 4H-SiC, one of the two charges would in time give its carrier to those bands. It stays at the defect here, since this thin cell's gap is wider or its own atoms hold it.", "With the passivant: No other charge was run, as no form had an orbital at the defect that could take one in that range. This cell can't show a shallow level."], "conventions": "Edges, levels and orbitals count from each functional's own valence edge of 4H-SiC, where that layer comes nearest to the bare defect. A built-in field makes that edge vary with depth, which moves any energy that changes the charge. A binding energy is what it takes to remove the passivant, and a reaction energy is negative where passivation gives energy off. An energy at an edge or at mid-gap has the Fermi level there in 4H-SiC, and each defect in its lowest held charge. Atoms keep their numbers in the clean stack, added ones follow those, and z runs across the layers. Each near atom is at its periodic image nearest the defect, so a bond may cross the cell's edge. An IAO charge is an atom's charge in our DFT code's intrinsic atomic orbitals.", "band_edges_eV": {"HSE06": {"4H-SiC": {"valence": 0.0, "conduction": 3.13}, "amorphous SiO₂": {"valence": -2.36, "conduction": 5.11}}, "HISS": {"4H-SiC": {"valence": 0.0, "conduction": 3.67}, "amorphous SiO₂": {"valence": -2.67, "conduction": 5.87}}, "TASK": {"4H-SiC": {"valence": 0.0, "conduction": 2.96}, "amorphous SiO₂": {"valence": -2.12, "conduction": 6.38}}, "r²SCAN": {"4H-SiC": {"valence": 0.0, "conduction": 2.6}, "amorphous SiO₂": {"valence": -1.92, "conduction": 4.44}}, "G₀W₀ from HSE06, in the bulk crystal, on HSE06's scale, with no like correction to the defect's levels": {"known_error": "G₀W₀'s edges aren't shown to be better than the hybrids'. It has no vertex terms or vibrations, its gap of Si is 1.41 eV, or 26% over the 1.12 measured at room temperature, and a start from r²SCAN made seven crystals' gaps 6 to 15% narrower.", "4H-SiC": {"valence": -0.68, "conduction": 3.01}}}, "binding_energy_eV": {"against a free Cl atom": {"with both in charge 0": {"HSE06": 1.71, "HISS": 1.69, "r²SCAN": 1.78}, "at the valence edge": {"HSE06": 1.71, "HISS": 1.69, "r²SCAN": 1.78}, "at mid-gap": {"HSE06": 1.71, "HISS": 1.69, "r²SCAN": 1.78}, "at the conduction edge": {"HSE06": 0.34, "HISS": 0.21, "r²SCAN": 0.55}}}, "reaction_energy_at_mid-gap_eV": {"exchanging atoms with Cl₂ molecules": {"HSE06": -0.4, "HISS": -0.48, "r²SCAN": -0.48}, "from HCl, giving off 1/2 H₂": {"HSE06": 0.58, "HISS": 0.54, "r²SCAN": 0.48}}, "effect on the gap of 4H-SiC": {"bare, it has a deep level in the gap; with the passivant, it is neutral across the gap": ["HSE06", "HISS", "r²SCAN"]}, "lowest_held_charges_as_the_Fermi_level_rises_through_that_gap": {"bare": {"HSE06": ["0", "−1"], "HISS": ["0", "−1"], "TASK": ["0", "−1"], "r²SCAN": ["0", "−1"]}, "passivated": {"HSE06": ["0"], "HISS": ["0"], "r²SCAN": ["0"]}}, "charge_transition_levels_eV": {"bare": {"+1/0": {"HSE06": -0.19, "HISS": -0.16, "TASK": -0.34}, "0/−1": {"HSE06": 1.77, "HISS": 2.2, "TASK": 1.34, "r²SCAN": 1.37}}, "passivated": "No deep level was found."}, "agreement_of_the_functionals": {"spread_of_the_binding_energy_at_mid-gap": "0.09 eV, or 5% of HSE06's binding energy", "all_give_the_reaction_with_the_elements_one_sign": true, "all_give_one_effect_on_the_gap": true}, "bare_at_mid-gap_in_HSE06": [{"charge": "0", "net_spin_moment_mu_B": 1, "atoms": [{"atom": "C4", "bonds_angstrom": {"Si30": 1.839, "Si18": 1.84, "Si21": 1.845}, "bond_angles_degrees": [113.6, 115.2, 115.6], "iao_charge": -0.83, "iao_charge_in_the_clean_stack": -0.99}], "largest_move_of_a_host_atom_angstrom": {"within 5 Å": 0.15, "beyond": 0.01}, "hirshfeld_spins": {"C4": 0.6}, "hyperfine_couplings_MHz": [{"atom": "C4", "isotope": "C-13", "isotropic": 101.3, "principal_values": [36.4, 36.4, 231.0]}, {"atom": "Si21", "isotope": "Si-29", "isotropic": 32.5, "principal_values": [31.5, 31.8, 34.3]}, {"atom": "Si18", "isotope": "Si-29", "isotropic": 31.4, "principal_values": [30.0, 30.7, 33.3]}, {"atom": "Si30", "isotope": "Si-29", "isotropic": 31.4, "principal_values": [29.9, 30.9, 33.2]}], "localised_orbitals": [{"eV": 2.23, "spin": "down", "filling": 0.0, "share_on_the_near_atoms": 0.86, "largest_shares": {"C4": 0.56}}], "included_correction_for_periodic_images_eV": 0.0}], "passivated_in_HSE06": [{"charge": "0", "net_spin_moment_mu_B": 0, "atoms": [{"atom": "Cl283", "bonds_angstrom": {"C4": 1.773}, "iao_charge": 0.03}, {"atom": "C4", "bonds_angstrom": {"Cl283": 1.773, "Si18": 1.866, "Si30": 1.871, "Si21": 1.875}, "bond_angles_degrees": [102.6, 105.3, 106.2, 113.0, 114.1, 114.2], "iao_charge": -0.8, "iao_charge_in_the_clean_stack": -0.99}], "new_bonds_angstrom": {"C4–Cl283": 1.77}, "largest_move_of_a_host_atom_angstrom": {"within 5 Å": 0.44, "beyond": 0.19}, "included_correction_for_periodic_images_eV": 0.0, "near_atoms_angstrom": {"C4": [0.02, 0.06, 0.88], "Cl283": [-0.02, -0.06, -0.88], "Si18": [-0.4, -1.68, 1.41], "Si21": [1.77, 0.59, 1.31], "Si30": [-1.3, 1.3, 1.36], "O271": [-1.97, -2.23, -0.69], "C14": [-2.07, -2.17, 0.74], "C8": [3.0, -0.61, 0.53], "O282": [-1.88, 1.76, -1.78], "C15": [-2.97, 0.81, 0.63], "C1": [-0.83, 2.98, 0.7], "O251": [0.64, 2.6, -1.76], "Si198": [-0.84, 2.87, -1.17], "O273": [2.11, -1.13, -2.27], "O261": [-0.37, -2.16, -2.86], "C36": [1.75, 0.56, 3.18], "C33": [-0.39, -1.68, 3.25], "C45": [-1.26, 1.29, 3.22], "Si208": [0.97, -1.38, -3.39]}}], "run_times": ["r²SCAN relaxation in our DFT code, 6 runs (281 to 282 atoms): 48 to 127 s each on 16 vCPUs (AMD EPYC, Intel Xeon).", "search of the defect's forms with the learned potential PET-MAD, 3 runs (281 to 282 atoms): 222 to 441 s each on 16 vCPUs (AMD EPYC, Intel Xeon).", "r²SCAN single point with a search for lower states in our DFT code, 5 runs (281 to 282 atoms): 83 to 288 s each on 16 vCPUs (AMD EPYC, Intel Xeon).", "r²SCAN rough single points on the proposed forms in our DFT code, 3 runs (281 to 282 atoms): 38 to 64 s each on 16 vCPUs (AMD EPYC, Intel Xeon).", "HSE06 relaxation in our DFT code, 2 runs (282 atoms): 221 to 262 s each on 16 vCPUs (AMD EPYC, Intel Xeon).", "HSE06 single point with a search for lower states in our DFT code, 4 runs (281 to 282 atoms): 29 to 37 s each on one H200.", "HSE06 relaxation in our DFT code, 3 runs (281 atoms): 14 to 25 s each on one H200.", "HISS single point with a search for lower states in our DFT code, 4 runs (281 to 282 atoms): 48 to 66 s each on one H200.", "TASK single point with a search for lower states in our DFT code, 4 runs (281 to 282 atoms): 84 to 507 s each on 16 vCPUs (AMD EPYC).", "relaxations with a learned potential, and not DFT, 2 runs (282 atoms): 5 to 11 s each on one shared H100.", "HSE06 single point with a search for lower states in our DFT code (282 atoms): 1,140 s on 32 vCPUs (AMD EPYC 9755).", "HISS single point with a search for lower states in our DFT code (282 atoms): 1,004 s on 32 vCPUs (Intel Xeon)."]}